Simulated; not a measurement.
{"formula": "Co3IrPt4", "space_group": "Pmma", "property": "electric field gradients and quadrupole couplings", "method": {"name": "r²SCAN", "program": "dft", "known_error": "These runs use the DFT code's usual PAW data, as the ground state did."}, "notes": ["The gradients are for atoms at rest. Vzz is the tensor's principal value of largest size. A coupling is the size of eQVzz/h, for the isotope's tabulated quadrupole moment Q (Stone, IAEA, INDC(NDS)-0833, 2021). A site's number counts its element's sites in the structure's order.", "Spin–orbit coupling is left out, which can move the gradients at and beside Ir and Pt. In our tests it moved some heavy elements' by next to nothing, and Bi's in Bi₂Se₃ by over half.", "The gradients are those of the magnetic state, whose order, uneven filling of the orbitals or slight distortion can give a site a gradient or an asymmetry that the structure's symmetry forbids. Where it makes a site's atoms differ, the largest is given. An NQR line leaves out the hyperfine field of that order, which would split it.", "The remaining notes are on the crystal's structure and ground state.", "r²SCAN puts the magnetic metals Cr, Fe and Co too low in energy beside many of their compounds, so one that has been made can seem unstable, most of all where that element is among its competing phases.", "r²SCAN can give a metal moments that are too large, or that the real one lacks, and can choose the wrong order."], "values": {"sites": {"Co1": {"Vzz_1e21_V_per_m2": -5.33, "asymmetry": 0.31, "isotope": "59Co", "quadrupole_coupling_size_MHz": 54.1, "highest_NQR_line_MHz": 11.5}, "Co2": {"Vzz_1e21_V_per_m2": -2.74, "asymmetry": 0.59, "isotope": "59Co", "quadrupole_coupling_size_MHz": 27.8, "highest_NQR_line_MHz": 5.74}, "Co3": {"Vzz_1e21_V_per_m2": -2.21, "asymmetry": 0.59, "isotope": "59Co", "quadrupole_coupling_size_MHz": 22.4, "highest_NQR_line_MHz": 4.63}, "Ir": {"Vzz_1e21_V_per_m2": -5.6, "asymmetry": 0.22, "Vzz_axis": "at 89° to its shortest bond (to Co)", "isotope": "191Ir", "quadrupole_coupling_size_MHz": 111, "highest_NQR_line_MHz": 55.7}, "Pt1": {"Vzz_1e21_V_per_m2": 3.29, "asymmetry": 0.14}, "Pt2": {"Vzz_1e21_V_per_m2": 3.1, "asymmetry": 0.57}}}, "structure": {"cell": {"a": 8.809, "b": 5.357, "c": 4.695}, "sites": [["Co", "2a", 0, 0, 0], ["Co", "2e", 0.25, 0, 0.3282], ["Co", "2f", 0.25, 0.5, 0.3206], ["Ir", "2b", 0, 0.5, 0], ["Pt", "4h", 0, 0.2472, 0.5], ["Pt", "4k", 0.25, 0.2502, 0.8348]], "relaxed_in": "r²SCAN", "starting_structure": "a calculated one from the Alexandria database"}, "ground_state": {"method": "r²SCAN", "program": "dft", "energy_above_hull_meV_per_atom": 57, "magnetic_order": "ferromagnetic"}, "notes_on_the_results": {"notes": ["By Löwdin's projections in the DFT code, Ir's d orbitals hold 7.99 electrons, and dxy + dx²−y² − (dxz + dyz)/2 − dz² is +0.03, with z along the axis of Vzz. These counts move charge from anions to cations, so they compare only between sites with like neighbours, and to about 0.03 electron. A positive imbalance makes Vzz more positive, but uneven p orbitals, which aren't counted, often outweigh it.", "The gradient at Pt1 and Pt2 is what is left of large parts that cancel.", "The gradient at Ir is less sure than the known error says.", "At Co1, Co2, Co3, Pt1 and Pt2, a coarser mesh of k-points may change the gradient by up to a quarter, or by 0.04 × 10²¹ V/m² where it is small.", "We haven't compared a gradient at Pt1 and Pt2 with measurement, so the known error doesn't cover it."]}, "run_times": {"this_property": ["r²SCAN single point with electric field gradients (16 atoms, 840 k-points, spin-polarised): 9.5 min on 16 vCPUs (Intel Xeon).", "r²SCAN single point with electric field gradients on a coarser k-mesh as a check (16 atoms, 392 k-points, spin-polarised): 2.1 min on 16 vCPUs (Intel Xeon).", "r²SCAN single point (16 atoms, 392 k-points, spin-polarised): 5.3 min on 16 vCPUs (Intel Xeon).", "Together these used 4.5 vCPU-hours."]}}